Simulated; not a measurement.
{"formula": "Ca2MnPd4Ge3", "space_group": "P-4m2", "property": "electric field gradients and quadrupole couplings", "method": {"name": "r²SCAN", "program": "our DFT code", "known_error": "In our tests on 74 crystals, none a known magnet or with a U, 83 quadrupole couplings lay typically 10% from the measured ones, but small ones can be far off, and in four salts with nearly degenerate d orbitals Fe's Mössbauer splittings were mostly 1.6 to 3 times too large."}, "notes": ["The gradients are for atoms at rest. Vzz is the tensor's principal value of largest size. A coupling is the size of eQVzz/h, for the isotope's tabulated quadrupole moment Q (Stone, IAEA, INDC(NDS)-0833, 2021). A site's number counts its element's sites in the structure's order.", "The gradients are those of the magnetic state, whose order, uneven filling of the orbitals or slight distortion can give a site a gradient or an asymmetry that the structure's symmetry forbids. Where it makes a site's atoms differ, the largest is given. An NQR line leaves out the hyperfine field of that order, which would split it.", "The remaining notes are on the crystal's structure and ground state.", "r²SCAN can give a metal moments that are too large, or that the real one lacks, and can choose the wrong order."], "caution": "Some of these results are doubtful; see the notes after them.", "values": {"sites": {"Ca": {"Vzz_1e21_V_per_m2": 0.82, "asymmetry": 0.57, "isotope": "43Ca", "quadrupole_coupling_size_MHz": 0.81, "highest_NQR_line_MHz": 0.168}, "Mn": {"Vzz_1e21_V_per_m2": 1.77, "asymmetry": 0.0, "Vzz_axis": "along c", "isotope": "55Mn", "quadrupole_coupling_size_MHz": 14.1, "highest_NQR_line_MHz": 4.23}, "Pd1": {"Vzz_1e21_V_per_m2": 3.2, "asymmetry": 0.0, "isotope": "105Pd", "quadrupole_coupling_size_MHz": 51.0, "highest_NQR_line_MHz": 15.3}, "Pd2": {"Vzz_1e21_V_per_m2": 3.48, "asymmetry": 0.0, "isotope": "105Pd", "quadrupole_coupling_size_MHz": 55.6, "highest_NQR_line_MHz": 16.7}, "Pd3": {"Vzz_1e21_V_per_m2": 9.14, "asymmetry": 0.34, "isotope": "105Pd", "quadrupole_coupling_size_MHz": 146, "highest_NQR_line_MHz": 42.8}, "Ge1": {"Vzz_1e21_V_per_m2": -1.17, "asymmetry": 0.0, "isotope": "73Ge", "quadrupole_coupling_size_MHz": 5.56, "highest_NQR_line_MHz": 0.927}, "Ge2": {"Vzz_1e21_V_per_m2": -2.54, "asymmetry": 0.48, "isotope": "73Ge", "quadrupole_coupling_size_MHz": 12.0, "highest_NQR_line_MHz": 1.97}}}, "structure": {"cell": {"a": 4.213, "c": 10.564}, "sites": [["Ca", "2g", 0, 0.5, 0.2541], ["Mn", "1a", 0, 0, 0], ["Pd", "1c", 0.5, 0.5, 0.5], ["Pd", "1d", 0, 0, 0.5], ["Pd", "2g", 0, 0.5, 0.8607], ["Ge", "1b", 0.5, 0.5, 0], ["Ge", "2g", 0, 0.5, 0.6295]], "relaxed_in": "r²SCAN", "starting_structure": "a calculated one from the Alexandria database"}, "ground_state": {"method": "r²SCAN", "program": "our DFT code", "energy_above_hull_meV_per_atom": 50, "magnetic_order": "antiferromagnetic"}, "notes_on_the_results": {"notes": ["At Mn, a coarser mesh of k-points changes the gradient by 5%.", "By Löwdin's projections, Mn's d orbitals hold 5.45 electrons, and dxy + dx²−y² − (dxz + dyz)/2 − dz² is +0.03, with z along the axis of Vzz. These counts move charge from anions to cations, so they compare only between sites with like neighbours, and to about 0.03 electron. A positive imbalance makes Vzz more positive, but uneven p orbitals, which aren't counted, often outweigh it.", "The gradient at Pd1, Pd2 and Pd3 is what is left of large parts that cancel. In our repeats of gradients over 0.3 × 10²¹ V/m² that passed our other checks, our DFT code's and VASP's sizes differed by over a quarter at 3 of 36 sites of Pd and 12 of 55 of Pt.", "At Ca, Pd1, Pd2, Pd3, Ge1 and Ge2, a coarser mesh of k-points may change the gradient by up to a quarter, or by 0.04 × 10²¹ V/m² where it is small."]}, "run_times": {"this_property": ["Our DFT code, r²SCAN single point with electric field gradients, 2 runs (20 atoms, spin-polarised): 36 s (243 k-points) and 2.3 min (512 k-points) on 16 vCPUs.", "Our DFT code, r²SCAN single point (20 atoms, 243 k-points, spin-polarised): 74 s on 16 vCPUs (AMD EPYC).", "Together these used 67 vCPU-minutes."]}}